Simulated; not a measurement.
{"formula": "CaWO4", "space_group": "Cmc2_1", "property": "spin–orbit splittings at the band edges", "method": {"name": "r²SCAN with spin–orbit coupling", "program": "dft", "known_error": "In our tests on 11 semiconductors with no atom heavier than tellurium, r²SCAN's split-off energies were typically 5% under the measured ones (in Carrier and Wei, arXiv:cond-mat/0403409), while its gaps are usually too narrow, and its spin splittings have had only one test against measurement (Sakano et al., arXiv:1205.3005)."}, "notes": ["The bands, and so the gap, were made self-consistent with spin–orbit coupling, with no atom moved.", "The ground state's gap with the coupling is from another run, whose band edges were sought in another way.", "Coordinates of k are in the reciprocal axes of the conventional cell.", "The remaining notes are on the crystal's structure and ground state.", "The gap in r²SCAN is typically 20 to 30% too narrow, by our tests."], "caution": "The crystal's structure or ground state is in some doubt; see the notes after the results.", "values": {"r²SCAN_gap_without_the_coupling_eV": 2.71, "r²SCAN_gap_with_the_coupling_eV": 2.63, "valence_top_at": "near k = (0.5, 0, 0.33)", "conduction_bottom_at": "near k = (0.06, 0.02, 0)", "valence_spin_splitting_meV": 0, "conduction_spin_splitting_meV": 110, "conduction_spin_splitting_coefficient_α_eV_Å": 0.56}, "structure": {"cell": {"a": 3.822, "b": 14.762, "c": 5.465}, "sites": [["Ca", "4a", 0, 0.1806, 0], ["W", "4a", 0, 0.4105, 0.0505], ["O", "4a", 0, 0.0865, 0.5879], ["O", "4a", 0, 0.3059, 0.2566], ["O", "4a", 0, 0.3418, 0.7792], ["O", "4a", 0, 0.4785, 0.389]], "relaxed_in": "r²SCAN", "starting_structure": "a calculated one from the Alexandria database"}, "ground_state": {"method": "r²SCAN", "program": "dft", "energy_above_hull_meV_per_atom": 102, "magnetic_order": "none"}, "notes_on_the_results": {"notes": ["Without the coupling, neither edge is a threefold level that lies clear of the other bands, so no split-off energy is given.", "Spins at the valence edge: the band's two branches lie within 1 meV of each other. The edge is a valley away from the k-points at which time reversal makes them meet, so it has no linear coefficient. Of such points the band comes nearest to the edge at the zone-boundary point k = (0.5, 0.5, 0), 45 meV lower, near which its branches part by 2αk, with α of 0.08 eV Å along [1 −3 0] and next to nothing across it.", "Spins at the conduction edge: the band's two branches lie 106 meV apart. The edge lies 0.103 Å⁻¹ from Γ, where time reversal makes them meet, and 37 meV lower than the band there. Near Γ they part by 2αk, with a linear coefficient α of 0.56 eV Å along [1 0 0] and next to nothing across it. The two branches carry next to no spin. What they have is about 5% of a full spin, and its share on one axis, 91%, doesn't count.", "The remaining notes are on the crystal's structure and ground state.", "The crystal lies 102 meV per atom above another structure of this formula, a measured one (COD 9009627) in space group I4_1/a."]}, "run_times": {"this_property": ["r²SCAN+SOC single point with band energies (12 atoms, 60 k-points, with a search for the band edges over many further k-points): 26 s on 16 vCPUs (AMD EPYC)."]}}